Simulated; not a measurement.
{"formula": "YRuGa", "space_group": "Pnma", "property": "electric field gradients and quadrupole couplings", "method": {"name": "r²SCAN", "program": "dft", "known_error": "In our tests on 74 crystals, 83 quadrupole couplings of various elements lay typically 10% from the measured ones, and within 25% four times in five, though small ones can be far off."}, "notes": ["The gradients are for atoms at rest. Vzz is the tensor's principal value of largest size. A coupling is the size of eQVzz/h, for the isotope's tabulated quadrupole moment Q (Stone, IAEA, INDC(NDS)-0833, 2021)."], "caution": "Some of these results are doubtful; see the notes after them.", "values": {"sites": {"Y": {"Vzz_1e21_V_per_m2": -3.37, "asymmetry": 0.44}, "Ru": {"Vzz_1e21_V_per_m2": 6.7, "asymmetry": 0.09, "isotope": "101Ru", "quadrupole_coupling_size_MHz": 74.5, "highest_NQR_line_MHz": 22.3}, "Ga": {"Vzz_1e21_V_per_m2": 4.64, "asymmetry": 0.06, "Vzz_axis": "at 79° to its shortest bond (to Ru)", "isotope": "69Ga", "quadrupole_coupling_size_MHz": 19.2, "highest_NQR_line_MHz": 9.61}}}, "structure": {"cell": {"a": 7.171, "b": 4.477, "c": 7.084}, "sites": [["Y", "4c", 0.0191, 0.25, 0.1962], ["Ru", "4c", 0.3403, 0.25, 0.9358], ["Ga", "4c", 0.1955, 0.25, 0.6041]], "relaxed_in": "r²SCAN", "starting_structure": "a calculated one from the Open Quantum Materials Database"}, "ground_state": {"method": "r²SCAN", "program": "dft", "energy_above_hull_meV_per_atom": 0, "magnetic_order": "none"}, "notes_on_the_results": {"notes": ["Among the atoms of Ga, Vzz lies along 2 different directions.", "By Löwdin's projections, Ga's p orbital along the axis of Vzz holds 0.77 electrons, and the two across it 0.78 each on average. These counts move charge from anions to cations, so they compare only between sites with like neighbours, and to about 0.03 electron. In our tests an imbalance of under 0.2 electron followed the gradient poorly.", "At Y and Ru, a coarser mesh of k-points may change the gradient by up to a quarter, or by 0.04 × 10²¹ V/m² where it is small."]}, "run_times": {"this_property": ["r²SCAN single point with electric field gradients, 2 runs (12 atoms): 10 s (400 k-points) and 21 s (840 k-points) on 16 vCPUs (AMD EPYC).", "r²SCAN single point (12 atoms, 400 k-points): 18 s on 16 vCPUs (AMD EPYC).", "Together these used 13 vCPU-minutes."]}}